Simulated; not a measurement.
{"material": "amorphous Y₂Zn₂O₅ on 4H-SiC", "family": "amorphous insulators on GaN and silicon carbide", "design": {"channel": "4H-SiC", "host": "Y", "guest": "Zn", "share": 0.5, "nitrogen": 0}, "what": "one periodic stack of amorphous Y₂Zn₂O₅ and 4H-SiC(0001), with two interfaces", "formula": "Y24Zn24C120H24O72Si120", "method": "Quenched from the melt with the learned potential PET-MAD, and partly relaxed in r²SCAN with the channel's inner planes held. The barriers use this stack's line-up, HSE06 edges for the channel, and dielectric-dependent PBE0 edges for the vibrating glass. The channel is two mirrored halves, whose backs are capped with hydrogen and face each other across a gap.", "check_against_measurements": {"summary": "Barriers for holes were compared with 18 photoemission values from three groups, mostly of simple oxides on GaN. A change of insulator within one group's values was 0.63 eV off, against 1.03 eV for predicting no change, but among the metal oxides alone it was hardly better than predicting no change. Barriers for electrons failed the same check (1.6 eV off, no better than no change), and oxynitrides, the interface's own dipole and the other properties are unchecked.", "properties": {"barrier for holes": {"bar": "missed, with an error in a change of 0.63 eV, where 0.5 was allowed and predicting no change gives 1.03", "least_change_taken_as_resolved": "0.65 eV"}}, "failed": {"barrier for electrons": "an error in a change of 1.63 eV, against a bar of 0.50 and 1.60 for predicting no change"}}, "known_limit": "Against 12 measured cases on GaN and SiC, ten of this method's conduction edges were within about 0.8 eV, as often high as low. MgO's was about 3 eV too low, and that of an oxide of Al and Ti 1.5 eV too high. So a change in the barrier for electrons between insulators was no better than predicting none.", "caveats": ["By our own rule, a cell is partly crystallised if its cations' strongest Bragg peak is over half a perfect crystal's. Glassy ones have 0.15 to 0.4 of it, and some lie between.", "The hybrid's gaps of these glasses can miss those of real films by about 2 eV either way. Silica's is 9.9 eV against a measured 8.9 (Afanas'ev and Stesmans, 2000), and MgO's barriers on GaN are 2.3 eV for holes and 0.1 for electrons, against a measured 1.2 and 2.8 (Supardan and colleagues, 2019)."], "quench_ps": 13.8, "partly_crystallised": false, "strongest_bragg_peak_of_the_cations": 0.249, "barriers_ev": {"electrons": -1.041, "holes": 2.44}, "r2scan_gap_at_one_k_point_ev": 0.8, "largest_force_left_ev_angstrom": 0.12, "structure_from_learned_potential": {"lattice_angstrom": [[9.228, 5.328, 0.0], [-9.228, 5.328, 0.0], [0.0, 0.0, 46.844]], "sites_fractional": [["Si", 0.0034, 0.5058, 0.5858], ["Si", 0.1744, 0.8346, 0.5854], ["Si", 0.0035, 0.9987, 0.5856], ["Si", 0.1677, 0.3348, 0.5859], ["Si", 0.3348, 0.6639, 0.5848], ["Si", 0.3387, 0.1689, 0.5849], ["Si", 0.5023, 0.5, 0.5829], ["Si", 0.6675, 0.83, 0.5852], ["Si", 0.5057, 0.0045, 0.5838], ["Si", 0.6721, 0.3334, 0.5845], ["Si", 0.8363, 0.6659, 0.5836], ["Si", 0.8362, 0.1657, 0.5859], ["C", 0.1705, 0.6674, 0.5714], ["C", 0.3374, 0.0024, 0.5714], ["C", 0.1689, 0.1675, 0.5725], ["C", 0.334, 0.4982, 0.5712], ["C", 0.5019, 0.8333, 0.572], ["C", 0.5045, 0.3337, 0.5712], ["C", 0.6691, 0.6666, 0.5708], ["C", 0.8359, 0.9988, 0.5725], ["C", 0.6728, 0.1681, 0.5711], ["C", 0.8362, 0.5001, 0.5711], ["C", 0.0052, 0.8341, 0.572], ["C", 0.0014, 0.335, 0.5728], ["Si", 0.1671, 0.6667, 0.5313], ["Si", 0.3336, 0.0003, 0.5312], ["Si", 0.1668, 0.1668, 0.5317], ["Si", 0.3327, 0.4994, 0.5311], ["Si", 0.5001, 0.8332, 0.5314], ["Si", 0.5007, 0.3331, 0.531], ["Si", 0.6671, 0.6669, 0.5308], ["Si", 0.8337, 0.9999, 0.5317], ["Si", 0.668, 0.1671, 0.5311], ["Si", 0.8338, 0.4998, 0.5311], ["Si", 0.0012, 0.8338, 0.5315], ["Si", 0.0, 0.3337, 0.5319], ["C", 0.1667, 0.5, 0.5179], ["C", 0.3333, 0.8333, 0.5179], ["C", 0.1667, 1.0, 0.5179], ["C", 0.3333, 0.3333, 0.5179], ["C", 0.5, 0.6667, 0.5179], ["C", 0.5, 0.1667, 0.5179], ["C", 0.6667, 0.5, 0.5179], ["C", 0.8333, 0.8333, 0.5179], ["C", 0.6667, 1.0, 0.5179], ["C", 0.8333, 0.3333, 0.5179], ["C", 0.0, 0.6667, 0.5179], ["C", 0.0, 0.1667, 0.5179], ["Si", 0.1667, 0.5, 0.4775], ["Si", 0.3333, 0.8333, 0.4775], ["Si", 0.1667, 1.0, 0.4775], ["Si", 0.3333, 0.3333, 0.4775], ["Si", 0.5, 0.6667, 0.4775], ["Si", 0.5, 0.1667, 0.4775], ["Si", 0.6667, 0.5, 0.4775], ["Si", 0.8333, 0.8333, 0.4775], ["Si", 0.6667, 1.0, 0.4775], ["Si", 0.8333, 0.3333, 0.4775], ["Si", 0.0, 0.6667, 0.4775], ["Si", 0.0, 0.1667, 0.4775], ["C", 0.1667, 0.6667, 0.464], ["C", 0.3333, 0.0, 0.464], ["C", 0.1667, 0.1667, 0.464], ["C", 0.3333, 0.5, 0.464], ["C", 0.5, 0.8333, 0.464], ["C", 0.5, 0.3333, 0.464], ["C", 0.6667, 0.6667, 0.464], ["C", 0.8333, 0.0, 0.464], ["C", 0.6667, 0.1667, 0.464], ["C", 0.8333, 0.5, 0.464], ["C", 0.0, 0.8333, 0.464], ["C", 0.0, 0.3333, 0.464], ["Si", 0.1667, 0.6667, 0.4237], ["Si", 0.3333, 0.0, 0.4237], ["Si", 0.1667, 0.1667, 0.4237], ["Si", 0.3333, 0.5, 0.4237], ["Si", 0.5, 0.8333, 0.4237], ["Si", 0.5, 0.3333, 0.4237], ["Si", 0.6667, 0.6667, 0.4237], ["Si", 0.8333, 0.0, 0.4237], ["Si", 0.6667, 0.1667, 0.4237], ["Si", 0.8333, 0.5, 0.4237], ["Si", 0.0, 0.8333, 0.4237], ["Si", 0.0, 0.3333, 0.4237], ["C", 1.0, 0.5, 0.4104], ["C", 0.1667, 0.8333, 0.4104], ["C", 0.0, 0.0, 0.4104], ["C", 0.1667, 0.3333, 0.4104], ["C", 0.3333, 0.6667, 0.4104], ["C", 0.3333, 0.1667, 0.4104], ["C", 0.5, 0.5, 0.4104], ["C", 0.6667, 0.8333, 0.4104], ["C", 0.5, 1.0, 0.4104], ["C", 0.6667, 0.3333, 0.4104], ["C", 0.8333, 0.6667, 0.4104], ["C", 0.8333, 0.1667, 0.4104], ["Si", 1.0, 0.5, 0.37], ["Si", 0.1667, 0.8333, 0.37], ["Si", 0.0, 0.0, 0.37], ["Si", 0.1667, 0.3333, 0.37], ["Si", 0.3333, 0.6667, 0.37], ["Si", 0.3333, 0.1667, 0.37], ["Si", 0.5, 0.5, 0.37], ["Si", 0.6667, 0.8333, 0.37], ["Si", 0.5, 1.0, 0.37], ["Si", 0.6667, 0.3333, 0.37], ["Si", 0.8333, 0.6667, 0.37], ["Si", 0.8333, 0.1667, 0.37], ["C", 0.1667, 0.6667, 0.3565], ["C", 0.3333, 0.0, 0.3565], ["C", 0.1667, 0.1667, 0.3565], ["C", 0.3333, 0.5, 0.3565], ["C", 0.5, 0.8333, 0.3565], ["C", 0.5, 0.3333, 0.3565], ["C", 0.6667, 0.6667, 0.3565], ["C", 0.8333, 0.0, 0.3565], ["C", 0.6667, 0.1667, 0.3565], ["C", 0.8333, 0.5, 0.3565], ["C", 0.0, 0.8333, 0.3565], ["C", 0.0, 0.3333, 0.3565], ["H", 0.1667, 0.6667, 0.3337], ["H", 0.3333, 0.0, 0.3337], ["H", 0.1667, 0.1667, 0.3337], ["H", 0.3333, 0.5, 0.3337], ["H", 0.5, 0.8333, 0.3337], ["H", 0.5, 0.3333, 0.3337], ["H", 0.6667, 0.6667, 0.3337], ["H", 0.8333, 0.0, 0.3337], ["H", 0.6667, 0.1667, 0.3337], ["H", 0.8333, 0.5, 0.3337], ["H", 0.0, 0.8333, 0.3337], ["H", 0.0, 0.3333, 0.3337], ["Si", 0.9989, 0.5039, 0.0003], ["Si", 0.1645, 0.8377, 0.9999], ["Si", 0.9956, 0.0008, 0.0006], ["Si", 0.1648, 0.3364, 0.9991], ["Si", 0.3347, 0.6723, 0.0009], ["Si", 0.3298, 0.169, 0.9998], ["Si", 0.4993, 0.5011, 0.9996], ["Si", 0.6656, 0.8352, 0.9975], ["Si", 0.5025, 0.0023, 0.9979], ["Si", 0.6661, 0.3349, 0.0004], ["Si", 0.8309, 0.6668, 0.9999], ["Si", 0.8324, 0.1703, 0.9991], ["C", 0.166, 0.6708, 0.0135], ["C", 0.3341, 0.0026, 0.0123], ["C", 0.1639, 0.1692, 0.0132], ["C", 0.3325, 0.5017, 0.0129], ["C", 0.5019, 0.8373, 0.0131], ["C", 0.4982, 0.3345, 0.0134], ["C", 0.6654, 0.6685, 0.0127], ["C", 0.8302, 0.0021, 0.0129], ["C", 0.666, 0.1682, 0.0131], ["C", 0.8321, 0.5019, 0.0136], ["C", 0.9972, 0.8341, 0.0135], ["C", 0.9994, 0.3362, 0.013], ["Si", 0.1666, 0.6676, 0.0537], ["Si", 0.3339, 0.0004, 0.0531], ["Si", 0.1662, 0.1674, 0.0536], ["Si", 0.3332, 0.5, 0.0535], ["Si", 0.5009, 0.8346, 0.0533], ["Si", 0.4997, 0.3335, 0.0536], ["Si", 0.6664, 0.6673, 0.0532], ["Si", 0.8322, 0.0002, 0.0533], ["Si", 0.6664, 0.1665, 0.0534], ["Si", 0.8331, 0.5003, 0.0538], ["Si", 0.9994, 0.8332, 0.0537], ["Si", 0.9999, 0.3335, 0.0535], ["C", 0.1667, 0.5, 0.0671], ["C", 0.3333, 0.8333, 0.0671], ["C", 0.1667, 1.0, 0.0671], ["C", 0.3333, 0.3333, 0.0671], ["C", 0.5, 0.6667, 0.0671], ["C", 0.5, 0.1667, 0.0671], ["C", 0.6667, 0.5, 0.0671], ["C", 0.8333, 0.8333, 0.0671], ["C", 0.6667, 1.0, 0.0671], ["C", 0.8333, 0.3333, 0.0671], ["C", 0.0, 0.6667, 0.0671], ["C", 0.0, 0.1667, 0.0671], ["Si", 0.1667, 0.5, 0.1075], ["Si", 0.3333, 0.8333, 0.1075], ["Si", 0.1667, 1.0, 0.1075], ["Si", 0.3333, 0.3333, 0.1075], ["Si", 0.5, 0.6667, 0.1075], ["Si", 0.5, 0.1667, 0.1075], ["Si", 0.6667, 0.5, 0.1075], ["Si", 0.8333, 0.8333, 0.1075], ["Si", 0.6667, 1.0, 0.1075], ["Si", 0.8333, 0.3333, 0.1075], ["Si", 0.0, 0.6667, 0.1075], ["Si", 0.0, 0.1667, 0.1075], ["C", 0.1667, 0.6667, 0.121], ["C", 0.3333, 0.0, 0.121], ["C", 0.1667, 0.1667, 0.121], ["C", 0.3333, 0.5, 0.121], ["C", 0.5, 0.8333, 0.121], ["C", 0.5, 0.3333, 0.121], ["C", 0.6667, 0.6667, 0.121], ["C", 0.8333, 0.0, 0.121], ["C", 0.6667, 0.1667, 0.121], ["C", 0.8333, 0.5, 0.121], ["C", 0.0, 0.8333, 0.121], ["C", 0.0, 0.3333, 0.121], ["Si", 0.1667, 0.6667, 0.1613], ["Si", 0.3333, 0.0, 0.1613], ["Si", 0.1667, 0.1667, 0.1613], ["Si", 0.3333, 0.5, 0.1613], ["Si", 0.5, 0.8333, 0.1613], ["Si", 0.5, 0.3333, 0.1613], ["Si", 0.6667, 0.6667, 0.1613], ["Si", 0.8333, 0.0, 0.1613], ["Si", 0.6667, 0.1667, 0.1613], ["Si", 0.8333, 0.5, 0.1613], ["Si", 0.0, 0.8333, 0.1613], ["Si", 0.0, 0.3333, 0.1613], ["C", 1.0, 0.5, 0.1746], ["C", 0.1667, 0.8333, 0.1746], ["C", 0.0, 0.0, 0.1746], ["C", 0.1667, 0.3333, 0.1746], ["C", 0.3333, 0.6667, 0.1746], ["C", 0.3333, 0.1667, 0.1746], ["C", 0.5, 0.5, 0.1746], ["C", 0.6667, 0.8333, 0.1746], ["C", 0.5, 1.0, 0.1746], ["C", 0.6667, 0.3333, 0.1746], ["C", 0.8333, 0.6667, 0.1746], ["C", 0.8333, 0.1667, 0.1746], ["Si", 1.0, 0.5, 0.215], ["Si", 0.1667, 0.8333, 0.215], ["Si", 0.0, 0.0, 0.215], ["Si", 0.1667, 0.3333, 0.215], ["Si", 0.3333, 0.6667, 0.215], ["Si", 0.3333, 0.1667, 0.215], ["Si", 0.5, 0.5, 0.215], ["Si", 0.6667, 0.8333, 0.215], ["Si", 0.5, 1.0, 0.215], ["Si", 0.6667, 0.3333, 0.215], ["Si", 0.8333, 0.6667, 0.215], ["Si", 0.8333, 0.1667, 0.215], ["C", 0.1667, 0.6667, 0.2285], ["C", 0.3333, 0.0, 0.2285], ["C", 0.1667, 0.1667, 0.2285], ["C", 0.3333, 0.5, 0.2285], ["C", 0.5, 0.8333, 0.2285], ["C", 0.5, 0.3333, 0.2285], ["C", 0.6667, 0.6667, 0.2285], ["C", 0.8333, 0.0, 0.2285], ["C", 0.6667, 0.1667, 0.2285], ["C", 0.8333, 0.5, 0.2285], ["C", 0.0, 0.8333, 0.2285], ["C", 0.0, 0.3333, 0.2285], ["H", 0.1667, 0.6667, 0.2513], ["H", 0.3333, 0.0, 0.2513], ["H", 0.1667, 0.1667, 0.2513], ["H", 0.3333, 0.5, 0.2513], ["H", 0.5, 0.8333, 0.2513], ["H", 0.5, 0.3333, 0.2513], ["H", 0.6667, 0.6667, 0.2513], ["H", 0.8333, 0.0, 0.2513], ["H", 0.6667, 0.1667, 0.2513], ["H", 0.8333, 0.5, 0.2513], ["H", 0.0, 0.8333, 0.2513], ["H", 0.0, 0.3333, 0.2513], ["O", 0.1879, 0.8329, 0.6201], ["Zn", 0.6606, 0.1553, 0.6439], ["O", 0.3161, 0.1364, 0.9044], ["O", 0.9011, 0.5542, 0.8507], ["O", 0.2248, 0.834, 0.6775], ["O", 0.5604, 0.4777, 0.6705], ["Zn", 0.7886, 0.1336, 0.7018], ["O", 0.3855, 0.8494, 0.7285], ["O", 0.5185, 0.9351, 0.8299], ["O", 0.2286, 0.8389, 0.8695], ["O", 0.8214, 0.0037, 0.7978], ["O", 0.2444, 0.5149, 0.7396], ["O", 0.5083, 0.3327, 0.7889], ["Y", 0.7093, 0.0053, 0.9313], ["Zn", 0.7307, 0.8172, 0.7792], ["Zn", 0.9762, 0.8241, 0.9448], ["O", 0.7679, 0.2683, 0.6762], ["O", 0.5139, 0.0159, 0.6186], ["Y", 0.4593, 0.9749, 0.8749], ["O", 0.6431, 0.1616, 0.7707], ["O", 0.1641, 0.3394, 0.9635], ["Zn", 0.4302, 0.3048, 0.6938], ["O", 0.4762, 0.1735, 0.8553], ["O", 0.6716, 0.325, 0.6196], ["Y", 0.3491, 0.4984, 0.6533], ["Zn", 0.5209, 0.3394, 0.6383], ["Y", 0.9754, 0.36, 0.6525], ["Zn", 0.1731, 0.1604, 0.6396], ["Zn", 0.0878, 0.4952, 0.7617], ["O", 0.5005, 0.5007, 0.9644], ["O", 0.5308, 0.7765, 0.7731], ["Y", 0.7501, 0.0062, 0.8425], ["Y", 0.7209, 0.3418, 0.8747], ["O", 0.6201, 0.1334, 0.9052], ["Y", 0.4326, 0.5226, 0.7591], ["O", 0.0233, 0.9104, 0.9086], ["O", 0.3622, 0.3267, 0.7318], ["Zn", 0.8451, 0.4105, 0.708], ["O", 0.9378, 0.3708, 0.8884], ["Y", 0.5678, 0.8207, 0.7115], ["O", 0.8371, 0.6636, 0.6183], ["Zn", 0.5245, 0.952, 0.7623], ["O", 0.835, 0.1794, 0.9641], ["Y", 0.4164, 0.3523, 0.8823], ["O", 0.9915, 0.9938, 0.966], ["O", 0.1833, 0.585, 0.9162], ["Zn", 0.0367, 0.0865, 0.8128], ["Y", 0.3917, 0.8395, 0.6474], ["O", 0.1538, 0.8377, 0.9645], ["Zn", 0.3564, 0.9759, 0.7026], ["O", 0.9602, 0.1505, 0.6799], ["Y", 0.4958, 0.1787, 0.9371], ["Zn", 0.6781, 0.6501, 0.6406], ["O", 0.0023, 0.5107, 0.9654], ["Y", 0.9919, 0.3528, 0.934], ["O", 0.7327, 0.0139, 0.7351], ["O", 0.6007, 0.6521, 0.7279], ["O", 0.3992, 0.6906, 0.6793], ["O", 0.817, 0.7615, 0.6724], ["Y", 0.3553, 0.5362, 0.9354], ["Zn", 0.9303, 0.4181, 0.8244], ["O", 0.3644, 0.0089, 0.7757], ["O", 0.9522, 0.3225, 0.729], ["Zn", 0.2217, 0.8419, 0.7614], ["Y", 0.1465, 0.9884, 0.8718], ["O", 0.3217, 0.1701, 0.9649], ["Y", 0.5269, 0.2558, 0.7479], ["O", 0.8283, 0.6622, 0.9643], ["O", 0.6669, 0.8175, 0.6201], ["O", 0.1656, 0.3373, 0.6214], ["O", 0.3352, 0.6791, 0.9663], ["O", 0.7309, 0.4662, 0.7306], ["Y", 0.1417, 0.2926, 0.7115], ["O", 0.3371, 0.6548, 0.6199], ["O", 0.0039, 0.5211, 0.6205], ["Zn", 0.4802, 0.7431, 0.8147], ["O", 0.6565, 0.7647, 0.8361], ["Y", 0.1038, 0.5989, 0.8735], ["O", 0.9804, 0.5566, 0.6812], ["O", 0.6075, 0.3907, 0.9099], ["O", 0.6656, 0.8396, 0.9629], ["O", 0.2619, 0.2669, 0.6729], ["Zn", 0.5105, 0.4485, 0.8186], ["Y", 0.006, 0.7187, 0.6511], ["Zn", 0.1752, 0.6899, 0.9479], ["O", 0.1605, 0.4482, 0.6805], ["O", 0.3463, 0.1805, 0.6201], ["Y", 0.5299, 0.1455, 0.812], ["O", 0.2233, 0.3417, 0.9078], ["Y", 0.8588, 0.1908, 0.7698], ["O", 0.5037, 0.5011, 0.6181], ["Zn", 0.8613, 0.5713, 0.7641], ["Zn", 0.0554, 0.2631, 0.8806], ["O", 0.9819, 0.922, 0.8366], ["Zn", 0.2006, 0.3805, 0.8207], ["Zn", 0.6679, 0.5052, 0.9446], ["O", 0.0074, 0.0006, 0.6214], ["O", 0.0736, 0.6737, 0.7471], ["O", 0.6292, 0.9097, 0.8847], ["Y", 0.1425, 0.1374, 0.9338], ["O", 0.8349, 0.1609, 0.6215], ["O", 0.3947, 0.531, 0.8072], ["Zn", 0.7061, 0.5996, 0.7023], ["O", 0.4845, 0.1663, 0.7042], ["O", 0.6156, 0.4808, 0.8515], ["Y", 0.8183, 0.6886, 0.8329], ["O", 0.5157, 0.0123, 0.9628], ["Zn", 0.5861, 0.7185, 0.8744], ["Y", 0.8265, 0.9669, 0.6525], ["O", 0.0862, 0.252, 0.7891], ["O", 0.9356, 0.1346, 0.9127], ["O", 0.1308, 0.4962, 0.8369], ["O", 0.7909, 0.6766, 0.7866], ["O", 0.165, 0.2232, 0.851], ["O", 0.6641, 0.3394, 0.9656], ["O", 0.9177, 0.4332, 0.7832], ["Y", 0.1911, 0.6401, 0.7054], ["O", 0.6293, 0.9637, 0.6714], ["O", 0.7575, 0.224, 0.8336], ["O", 0.4867, 0.573, 0.8984]]}, "structure_after_r2scan": {"lattice_angstrom": [[9.228, 5.328, 0.0], [-9.228, 5.328, 0.0], [0.0, 0.0, 46.844]], "sites_fractional": [["Si", 0.002, 0.5043, 0.5858], ["Si", 0.1733, 0.8331, 0.5856], ["Si", 0.0019, 0.997, 0.5858], ["Si", 0.1664, 0.3335, 0.5859], ["Si", 0.3335, 0.6624, 0.5852], ["Si", 0.3374, 0.1677, 0.5851], ["Si", 0.5015, 0.4994, 0.5831], ["Si", 0.6658, 0.8286, 0.5853], ["Si", 0.5037, 0.0027, 0.5841], ["Si", 0.6708, 0.3327, 0.5845], ["Si", 0.8351, 0.665, 0.5837], ["Si", 0.8347, 0.164, 0.5858], ["C", 0.1695, 0.666, 0.5716], ["C", 0.3362, 0.0013, 0.5717], ["C", 0.1677, 0.1663, 0.5727], ["C", 0.3332, 0.4973, 0.5715], ["C", 0.5004, 0.8322, 0.5722], ["C", 0.5032, 0.3329, 0.5714], ["C", 0.6681, 0.6658, 0.5709], ["C", 0.8345, 0.9974, 0.5726], ["C", 0.6709, 0.1667, 0.5714], ["C", 0.8351, 0.4992, 0.5712], ["C", 0.0042, 0.8329, 0.5721], ["C", 0.0003, 0.3338, 0.5729], ["Si", 0.167, 0.6665, 0.5314], ["Si", 0.3334, 0.0001, 0.5313], ["Si", 0.1667, 0.1665, 0.5317], ["Si", 0.3326, 0.4993, 0.5312], ["Si", 0.4998, 0.8329, 0.5315], ["Si", 0.5006, 0.333, 0.5311], ["Si", 0.6669, 0.6666, 0.5309], ["Si", 0.8334, 0.9995, 0.5317], ["Si", 0.6677, 0.1668, 0.5311], ["Si", 0.8336, 0.4996, 0.5311], ["Si", 0.0011, 0.8335, 0.5315], ["Si", 0.9999, 0.3335, 0.5318], ["C", 0.1667, 0.5, 0.5179], ["C", 0.3333, 0.8333, 0.5179], ["C", 0.1667, 1.0, 0.5179], ["C", 0.3333, 0.3333, 0.5179], ["C", 0.5, 0.6667, 0.5179], ["C", 0.5, 0.1667, 0.5179], ["C", 0.6667, 0.5, 0.5179], ["C", 0.8333, 0.8333, 0.5179], ["C", 0.6667, 1.0, 0.5179], ["C", 0.8333, 0.3333, 0.5179], ["C", 0.0, 0.6667, 0.5179], ["C", 0.0, 0.1667, 0.5179], ["Si", 0.1667, 0.5, 0.4775], ["Si", 0.3333, 0.8333, 0.4775], ["Si", 0.1667, 1.0, 0.4775], ["Si", 0.3333, 0.3333, 0.4775], ["Si", 0.5, 0.6667, 0.4775], ["Si", 0.5, 0.1667, 0.4775], ["Si", 0.6667, 0.5, 0.4775], ["Si", 0.8333, 0.8333, 0.4775], ["Si", 0.6667, 1.0, 0.4775], ["Si", 0.8333, 0.3333, 0.4775], ["Si", 0.0, 0.6667, 0.4775], ["Si", 0.0, 0.1667, 0.4775], ["C", 0.1667, 0.6667, 0.464], ["C", 0.3333, 0.0, 0.464], ["C", 0.1667, 0.1667, 0.464], ["C", 0.3333, 0.5, 0.464], ["C", 0.5, 0.8333, 0.464], ["C", 0.5, 0.3333, 0.464], ["C", 0.6667, 0.6667, 0.464], ["C", 0.8333, 0.0, 0.464], ["C", 0.6667, 0.1667, 0.464], ["C", 0.8333, 0.5, 0.464], ["C", 0.0, 0.8333, 0.464], ["C", 0.0, 0.3333, 0.464], ["Si", 0.1667, 0.6667, 0.4237], ["Si", 0.3333, 0.0, 0.4237], ["Si", 0.1667, 0.1667, 0.4237], ["Si", 0.3333, 0.5, 0.4237], ["Si", 0.5, 0.8333, 0.4237], ["Si", 0.5, 0.3333, 0.4237], ["Si", 0.6667, 0.6667, 0.4237], ["Si", 0.8333, 0.0, 0.4237], ["Si", 0.6667, 0.1667, 0.4237], ["Si", 0.8333, 0.5, 0.4237], ["Si", 0.0, 0.8333, 0.4237], ["Si", 0.0, 0.3333, 0.4237], ["C", 1.0, 0.5, 0.4104], ["C", 0.1667, 0.8333, 0.4104], ["C", 0.0, 0.0, 0.4104], ["C", 0.1667, 0.3333, 0.4104], ["C", 0.3333, 0.6667, 0.4104], ["C", 0.3333, 0.1667, 0.4104], ["C", 0.5, 0.5, 0.4104], ["C", 0.6667, 0.8333, 0.4104], ["C", 0.5, 1.0, 0.4104], ["C", 0.6667, 0.3333, 0.4104], ["C", 0.8333, 0.6667, 0.4104], ["C", 0.8333, 0.1667, 0.4104], ["Si", 1.0, 0.5, 0.37], ["Si", 0.1667, 0.8333, 0.37], ["Si", 0.0, 0.0, 0.37], ["Si", 0.1667, 0.3333, 0.37], ["Si", 0.3333, 0.6667, 0.37], ["Si", 0.3333, 0.1667, 0.37], ["Si", 0.5, 0.5, 0.37], ["Si", 0.6667, 0.8333, 0.37], ["Si", 0.5, 1.0, 0.37], ["Si", 0.6667, 0.3333, 0.37], ["Si", 0.8333, 0.6667, 0.37], ["Si", 0.8333, 0.1667, 0.37], ["C", 0.1667, 0.6667, 0.3565], ["C", 0.3333, 0.0, 0.3565], ["C", 0.1667, 0.1667, 0.3565], ["C", 0.3333, 0.5, 0.3565], ["C", 0.5, 0.8333, 0.3565], ["C", 0.5, 0.3333, 0.3565], ["C", 0.6667, 0.6667, 0.3565], ["C", 0.8333, 0.0, 0.3565], ["C", 0.6667, 0.1667, 0.3565], ["C", 0.8333, 0.5, 0.3565], ["C", 0.0, 0.8333, 0.3565], ["C", 0.0, 0.3333, 0.3565], ["H", 0.1667, 0.6667, 0.3337], ["H", 0.3333, 0.0, 0.3337], ["H", 0.1667, 0.1667, 0.3337], ["H", 0.3333, 0.5, 0.3337], ["H", 0.5, 0.8333, 0.3337], ["H", 0.5, 0.3333, 0.3337], ["H", 0.6667, 0.6667, 0.3337], ["H", 0.8333, 0.0, 0.3337], ["H", 0.6667, 0.1667, 0.3337], ["H", 0.8333, 0.5, 0.3337], ["H", 0.0, 0.8333, 0.3337], ["H", 0.0, 0.3333, 0.3337], ["Si", 0.9983, 0.5019, 0.0008], ["Si", 0.1637, 0.8353, 0.9997], ["Si", 0.9939, 0.9981, 0.0008], ["Si", 0.1635, 0.3338, 0.9996], ["Si", 0.3338, 0.6702, 0.0009], ["Si", 0.3283, 0.1671, 0.0004], ["Si", 0.4988, 0.4994, 0.0], ["Si", 0.6647, 0.8335, 0.998], ["Si", 0.5016, 0.9998, 0.9984], ["Si", 0.6648, 0.3322, 0.0006], ["Si", 0.8297, 0.6644, 0.9999], ["Si", 0.8319, 0.1679, 0.9994], ["C", 0.1657, 0.6694, 0.0135], ["C", 0.3331, 0.0006, 0.0123], ["C", 0.1623, 0.1667, 0.0134], ["C", 0.3317, 0.5001, 0.0129], ["C", 0.5006, 0.835, 0.0132], ["C", 0.4974, 0.3326, 0.0136], ["C", 0.665, 0.6672, 0.0127], ["C", 0.8295, 0.0003, 0.0131], ["C", 0.6656, 0.1663, 0.0131], ["C", 0.8309, 0.4997, 0.0136], ["C", 0.9966, 0.832, 0.0133], ["C", 0.9983, 0.3342, 0.0132], ["Si", 0.1666, 0.6675, 0.0537], ["Si", 0.3336, 0.9998, 0.0531], ["Si", 0.1658, 0.1669, 0.0537], ["Si", 0.333, 0.4997, 0.0535], ["Si", 0.5007, 0.8341, 0.0534], ["Si", 0.4995, 0.3331, 0.0537], ["Si", 0.6664, 0.6671, 0.0533], ["Si", 0.8321, 0.9999, 0.0534], ["Si", 0.6664, 0.1661, 0.0534], ["Si", 0.8327, 0.4999, 0.0538], ["Si", 0.9992, 0.8327, 0.0536], ["Si", 0.9996, 0.3331, 0.0535], ["C", 0.1667, 0.5, 0.0671], ["C", 0.3333, 0.8333, 0.0671], ["C", 0.1667, 1.0, 0.0671], ["C", 0.3333, 0.3333, 0.0671], ["C", 0.5, 0.6667, 0.0671], ["C", 0.5, 0.1667, 0.0671], ["C", 0.6667, 0.5, 0.0671], ["C", 0.8333, 0.8333, 0.0671], ["C", 0.6667, 1.0, 0.0671], ["C", 0.8333, 0.3333, 0.0671], ["C", 0.0, 0.6667, 0.0671], ["C", 0.0, 0.1667, 0.0671], ["Si", 0.1667, 0.5, 0.1075], ["Si", 0.3333, 0.8333, 0.1075], ["Si", 0.1667, 1.0, 0.1075], ["Si", 0.3333, 0.3333, 0.1075], ["Si", 0.5, 0.6667, 0.1075], ["Si", 0.5, 0.1667, 0.1075], ["Si", 0.6667, 0.5, 0.1075], ["Si", 0.8333, 0.8333, 0.1075], ["Si", 0.6667, 1.0, 0.1075], ["Si", 0.8333, 0.3333, 0.1075], ["Si", 0.0, 0.6667, 0.1075], ["Si", 0.0, 0.1667, 0.1075], ["C", 0.1667, 0.6667, 0.121], ["C", 0.3333, 0.0, 0.121], ["C", 0.1667, 0.1667, 0.121], ["C", 0.3333, 0.5, 0.121], ["C", 0.5, 0.8333, 0.121], ["C", 0.5, 0.3333, 0.121], ["C", 0.6667, 0.6667, 0.121], ["C", 0.8333, 0.0, 0.121], ["C", 0.6667, 0.1667, 0.121], ["C", 0.8333, 0.5, 0.121], ["C", 0.0, 0.8333, 0.121], ["C", 0.0, 0.3333, 0.121], ["Si", 0.1667, 0.6667, 0.1613], ["Si", 0.3333, 0.0, 0.1613], ["Si", 0.1667, 0.1667, 0.1613], ["Si", 0.3333, 0.5, 0.1613], ["Si", 0.5, 0.8333, 0.1613], ["Si", 0.5, 0.3333, 0.1613], ["Si", 0.6667, 0.6667, 0.1613], ["Si", 0.8333, 0.0, 0.1613], ["Si", 0.6667, 0.1667, 0.1613], ["Si", 0.8333, 0.5, 0.1613], ["Si", 0.0, 0.8333, 0.1613], ["Si", 0.0, 0.3333, 0.1613], ["C", 1.0, 0.5, 0.1746], ["C", 0.1667, 0.8333, 0.1746], ["C", 0.0, 0.0, 0.1746], ["C", 0.1667, 0.3333, 0.1746], ["C", 0.3333, 0.6667, 0.1746], ["C", 0.3333, 0.1667, 0.1746], ["C", 0.5, 0.5, 0.1746], ["C", 0.6667, 0.8333, 0.1746], ["C", 0.5, 1.0, 0.1746], ["C", 0.6667, 0.3333, 0.1746], ["C", 0.8333, 0.6667, 0.1746], ["C", 0.8333, 0.1667, 0.1746], ["Si", 1.0, 0.5, 0.215], ["Si", 0.1667, 0.8333, 0.215], ["Si", 0.0, 0.0, 0.215], ["Si", 0.1667, 0.3333, 0.215], ["Si", 0.3333, 0.6667, 0.215], ["Si", 0.3333, 0.1667, 0.215], ["Si", 0.5, 0.5, 0.215], ["Si", 0.6667, 0.8333, 0.215], ["Si", 0.5, 1.0, 0.215], ["Si", 0.6667, 0.3333, 0.215], ["Si", 0.8333, 0.6667, 0.215], ["Si", 0.8333, 0.1667, 0.215], ["C", 0.1667, 0.6667, 0.2285], ["C", 0.3333, 0.0, 0.2285], ["C", 0.1667, 0.1667, 0.2285], ["C", 0.3333, 0.5, 0.2285], ["C", 0.5, 0.8333, 0.2285], ["C", 0.5, 0.3333, 0.2285], ["C", 0.6667, 0.6667, 0.2285], ["C", 0.8333, 0.0, 0.2285], ["C", 0.6667, 0.1667, 0.2285], ["C", 0.8333, 0.5, 0.2285], ["C", 0.0, 0.8333, 0.2285], ["C", 0.0, 0.3333, 0.2285], ["H", 0.1667, 0.6667, 0.2513], ["H", 0.3333, 0.0, 0.2513], ["H", 0.1667, 0.1667, 0.2513], ["H", 0.3333, 0.5, 0.2513], ["H", 0.5, 0.8333, 0.2513], ["H", 0.5, 0.3333, 0.2513], ["H", 0.6667, 0.6667, 0.2513], ["H", 0.8333, 0.0, 0.2513], ["H", 0.6667, 0.1667, 0.2513], ["H", 0.8333, 0.5, 0.2513], ["H", 0.0, 0.8333, 0.2513], ["H", 0.0, 0.3333, 0.2513], ["O", 0.1869, 0.8308, 0.6204], ["Zn", 0.6598, 0.1568, 0.6425], ["O", 0.3042, 0.1225, 0.9059], ["O", 0.8938, 0.5395, 0.8466], ["O", 0.2217, 0.8244, 0.678], ["O", 0.5527, 0.4697, 0.6714], ["Zn", 0.7824, 0.1212, 0.7011], ["O", 0.3746, 0.838, 0.7297], ["O", 0.5046, 0.9125, 0.8312], ["O", 0.208, 0.8156, 0.8715], ["O", 0.797, 0.9779, 0.7978], ["O", 0.2293, 0.4981, 0.74], ["O", 0.4902, 0.3099, 0.7896], ["Y", 0.7002, 0.0021, 0.9322], ["Zn", 0.7177, 0.8002, 0.7747], ["Zn", 0.9713, 0.8192, 0.9444], ["O", 0.763, 0.2587, 0.6757], ["O", 0.5109, 0.0118, 0.6192], ["Y", 0.44, 0.9513, 0.876], ["O", 0.6134, 0.1288, 0.7698], ["O", 0.161, 0.3339, 0.9638], ["Zn", 0.4225, 0.2937, 0.6942], ["O", 0.4251, 0.1281, 0.8547], ["O", 0.6708, 0.3258, 0.6198], ["Y", 0.3452, 0.4921, 0.6535], ["Zn", 0.5189, 0.3385, 0.6381], ["Y", 0.9741, 0.3537, 0.652], ["Zn", 0.1696, 0.1572, 0.6391], ["Zn", 0.0607, 0.4641, 0.7602], ["O", 0.4994, 0.497, 0.9648], ["O", 0.5121, 0.756, 0.7734], ["Y", 0.7361, 0.989, 0.845], ["Y", 0.7035, 0.3328, 0.8777], ["O", 0.5996, 0.1187, 0.9045], ["Y", 0.4147, 0.5075, 0.7604], ["O", 0.0132, 0.9133, 0.9084], ["O", 0.3564, 0.318, 0.7324], ["Zn", 0.8372, 0.4021, 0.7066], ["O", 0.8968, 0.4323, 0.9014], ["Y", 0.5613, 0.8128, 0.7136], ["O", 0.8354, 0.6632, 0.6185], ["Zn", 0.4821, 0.9193, 0.7668], ["O", 0.8359, 0.1736, 0.964], ["Y", 0.3969, 0.3338, 0.8826], ["O", 0.9869, 0.9893, 0.9661], ["O", 0.1853, 0.578, 0.9159], ["Zn", 0.0097, 0.0543, 0.8103], ["Y", 0.3929, 0.8345, 0.648], ["O", 0.1526, 0.8342, 0.964], ["Zn", 0.3491, 0.9659, 0.7036], ["O", 0.9572, 0.1446, 0.6793], ["Y", 0.4863, 0.1694, 0.9382], ["Zn", 0.6757, 0.647, 0.6405], ["O", 0.0034, 0.5083, 0.966], ["Y", 0.9835, 0.3519, 0.9342], ["O", 0.7475, 0.9981, 0.7341], ["O", 0.6002, 0.6474, 0.7313], ["O", 0.3966, 0.6816, 0.6804], ["O", 0.8092, 0.7541, 0.673], ["Y", 0.3482, 0.524, 0.9368], ["Zn", 0.9028, 0.3855, 0.8255], ["O", 0.3286, 0.9559, 0.7839], ["O", 0.9375, 0.3076, 0.729], ["Zn", 0.1907, 0.8065, 0.7653], ["Y", 0.1456, 0.9818, 0.8713], ["O", 0.3172, 0.1669, 0.9655], ["Y", 0.5356, 0.2617, 0.748], ["O", 0.826, 0.6579, 0.9642], ["O", 0.6622, 0.8147, 0.6204], ["O", 0.1628, 0.3347, 0.6217], ["O", 0.3335, 0.675, 0.9662], ["O", 0.7279, 0.4602, 0.73], ["Y", 0.1324, 0.2803, 0.7112], ["O", 0.3352, 0.6516, 0.6204], ["O", 0.0017, 0.5179, 0.6207], ["Zn", 0.4756, 0.7268, 0.8156], ["O", 0.6425, 0.7448, 0.8379], ["Y", 0.0799, 0.5808, 0.8763], ["O", 0.9775, 0.5486, 0.681], ["O", 0.5853, 0.3765, 0.9111], ["O", 0.6649, 0.8392, 0.9632], ["O", 0.2552, 0.2571, 0.6733], ["Zn", 0.4835, 0.4219, 0.8197], ["Y", 0.0053, 0.7104, 0.6502], ["Zn", 0.1716, 0.6828, 0.9479], ["O", 0.1565, 0.4402, 0.6808], ["O", 0.3447, 0.1799, 0.6204], ["Y", 0.5052, 0.1211, 0.8138], ["O", 0.2105, 0.3279, 0.9083], ["Y", 0.8337, 0.1612, 0.7695], ["O", 0.5026, 0.4999, 0.6186], ["Zn", 0.8522, 0.5573, 0.7648], ["Zn", 0.063, 0.2544, 0.8776], ["O", 0.9653, 0.9087, 0.8372], ["Zn", 0.1797, 0.3491, 0.8216], ["Zn", 0.6658, 0.4976, 0.945], ["O", 0.0037, 0.9969, 0.6216], ["O", 0.0548, 0.649, 0.747], ["O", 0.6164, 0.8941, 0.886], ["Y", 0.1406, 0.1314, 0.9349], ["O", 0.832, 0.1576, 0.6216], ["O", 0.3697, 0.5099, 0.8083], ["Zn", 0.6973, 0.5968, 0.7027], ["O", 0.476, 0.1565, 0.7061], ["O", 0.6, 0.4541, 0.8509], ["Y", 0.8035, 0.6706, 0.8323], ["O", 0.5149, 0.0079, 0.9632], ["Zn", 0.5738, 0.7046, 0.8763], ["Y", 0.8219, 0.96, 0.6525], ["O", 0.064, 0.2263, 0.7892], ["O", 0.911, 0.1486, 0.905], ["O", 0.0723, 0.4035, 0.8481], ["O", 0.7832, 0.6653, 0.7859], ["O", 0.188, 0.2131, 0.8511], ["O", 0.6599, 0.3315, 0.9657], ["O", 0.8982, 0.4064, 0.7841], ["Y", 0.1855, 0.6306, 0.7057], ["O", 0.6264, 0.9543, 0.6733], ["O", 0.7298, 0.1981, 0.8367], ["O", 0.4709, 0.5542, 0.8985]]}, "definitions": "The barrier for holes is the channel's valence edge less the insulator's, and that for electrons is the insulator's conduction edge less the channel's. By our own rule, the glass's valence edge passes over one filled level for every 20 anions, which in oxides usually puts it 0.2 to 0.7 eV under the highest, and with nitrogen can put it further. Its conduction edge passes over up to as many empty levels that are spread over fewer than ten atoms.", "run_times": ["r²SCAN and HSE06 on the channel's crystal (8 atoms): 8 s on 16 vCPUs (Intel Xeon).", "melt, quench and vibrations of the glass with PET-MAD, 6 runs (117 atoms): 1,657 to 2,624 s each on 4 vCPUs (AMD EPYC).", "r²SCAN relaxation of the glass in the DFT code, 6 runs (117 atoms): 136 to 1,255 s each on 16 vCPUs (AMD EPYC, Intel Xeon).", "levels of the glass in the DFT code, once with HSE06 and twice with dielectric-dependent PBE0, 6 runs (117 atoms): 314 to 1,320 s each on 16 vCPUs (AMD EPYC, Intel Xeon).", "melt and quench of the insulator on the channel with PET-MAD, 10 runs (288 atoms): 622 to 1,506 s each on 16 vCPUs (AMD EPYC, Intel Xeon).", "r²SCAN relaxation of the stack in the DFT code, 10 runs (384 atoms): 258 to 739 s each on 16 vCPUs (AMD EPYC, Intel Xeon)."]}